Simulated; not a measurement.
{"formula": "SrAgScTe3", "space_group": "Pnma", "property": "band gap", "method": {"name": "HSE06, without phonons or spin–orbit coupling, but for the values that name the coupling", "program": "dft", "known_error": "In our tests on 80 compounds of Cu or Ag, HSE06 missed the measured gap by 0.35 eV on average, and was usually too narrow."}, "notes": ["The change that spin–orbit coupling makes to the gap is from HSE06 made self-consistent with it.", "HSE06's band edges weren't searched for again with the coupling, so its gap with that may really be narrower."], "caution": "The crystal's structure or ground state is in some doubt; see the notes after the results.", "values": {"band_gap_eV": 1.14, "gap_type": "direct", "valence_top_at": "Γ", "conduction_bottom_at": "Γ", "least_direct_gap_eV": 1.14, "band_gap_with_spin_orbit_eV": 0.95, "least_direct_gap_with_spin_orbit_eV": 0.95}, "structure": {"cell": {"a": 14.368, "b": 4.301, "c": 11.276}, "sites": [["Ag", "4c", 0.0075, 0.25, 0.0859], ["Sr", "4c", 0.2756, 0.25, 0.5511], ["Sc", "4c", 0.4871, 0.25, 0.8296], ["Te", "4c", 0.1172, 0.25, 0.8683], ["Te", "4c", 0.1451, 0.25, 0.2616], ["Te", "4c", 0.3987, 0.25, 0.0643]], "relaxed_in": "r²SCAN+rVV10", "starting_structure": "a calculated one from the Open Quantum Materials Database"}, "ground_state": {"method": "r²SCAN+rVV10", "program": "dft", "energy_above_hull_meV_per_atom": 0, "band_gap_eV": 0.73, "band_gap_with_spin_orbit_eV": 0.57, "magnetic_order": "none"}, "notes_on_the_results": {"notes": ["The remaining notes are on the crystal's structure and ground state.", "The ground state's band edges weren't searched for again with spin–orbit coupling, so its gap with that may be too wide."]}, "run_times": {"this_property": ["HSE06 single point with band energies (24 atoms, 12 k-points, bands at 2 k-points): 44 s on 32 vCPUs (AMD EPYC).", "HSE06 single point (24 atoms, 12 k-points): 33 s on 32 vCPUs (AMD EPYC).", "HSE06 single point (24 atoms, 6 k-points): 18 s on 16 vCPUs (AMD EPYC).", "HSE06+SOC single point (24 atoms, 6 k-points): 1.8 min on 32 vCPUs (AMD EPYC).", "Together these used 1.7 vCPU-hours."]}}